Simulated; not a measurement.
{"molecule": "GaHBr", "what": "The cross section and rate for the ionisation of bromohydridogallium by electrons, with its polarisability, in the gas", "formula": "HBrGa", "about": "Each species is calculated as one molecule in vacuum, in its lowest form found. Molecules are chosen to fill series, and some have never been made.", "series": ["The ions of MHBr, in the gas", "The ions of GaBrX, in the gas", "The ions of GaHX, in the gas", "The ions of GaHₙBr, in the gas", "The ions of GaH₂₋ₙBrₙ, in the gas", "The ions of GaHBrₙ, in the gas"], "method": {"structure": "The lowest form found of the neutral, a doublet, from starts that the learned potential OrbMol-v2 proposed. It was relaxed in ωB97X-D3(BJ), in PySCF.", "cross_section": "The binary-encounter-Bethe (BEB) model of Kim and Rudd (Phys. Rev. A 50, 3954), a formula with no fitted constant, on the binding and kinetic energies of Hartree–Fock orbitals from PySCF 2.15.1. Those are in def2-TZVP. The level with the largest share (98%) of the orbital that ωB97X-D3(BJ)'s ion lacks is moved to ωB97M-V's vertical ionisation energy, as is any that lies above that, and the others keep Hartree–Fock's energies, which are often too deep. The rates depend strongly on those levels, so they're rougher than the peak. It's the total over all the ions that a collision gives, but leaves out excitation followed by autoionisation. Orbitals of like energies are listed together. Atoms beyond Ne have that basis uncontracted, and SBKJC core potentials, after Huo and Kim (Chem. Phys. Lett. 319, 576). Ionisation from those cores is left out.", "on_G₀W₀'s_levels": "The same sum, on ωB97X-D3(BJ)'s orbitals in that basis, with their binding energies from PySCF's G₀W₀ (density-fitted, by analytic continuation), and with no level moved. Each estimates a band of the photoelectron spectrum, without spin–orbit coupling, though beyond about 20 eV a real band often breaks up into satellites. Levels that DFT puts deeper than 40 eV only keep DFT's energies, and are marked so. A level's make-up is Löwdin's, in the free atoms' orbitals. Each spin has levels of its own, which only roughly stand for the ion's multiplets.", "dipole_and_polarisability": "ωB97M-V without its VV10 term, in PySCF, with all electrons in x2c-TZVPPall and diffuse functions. The polarisability is the electronic part alone, from the dipole in small static fields."}, "checks_against_measurements": ["On 13 measured peak cross sections of main-group molecules (etchants, CO2 and halides of Si, Ga, Ge and Sn), BEB on Hartree–Fock's levels is off by a mean of 1.54 Å² (20.6%), and it misses the limits that were set beforehand (20% in values, 50% in their differences, and 85% of those with the right sign). Its mean signed error is -9.8%, and its largest is 3.71 Å². Its differences between related molecules are 38% off, and 10 of the 11 that are clearly not zero have the right sign. On those 13, BEB on G₀W₀'s levels is off by 22.7%, and misses the limits too. On 7 more (alcohols, oxides of nitrogen and C2H2), which are too few to judge, the two are off by 12.5% and 20.6%, or 16.1% and 19.5% with a rough value for SiMe4.", "The rates, and the cross sections away from the peak, aren't checked.", "On 240 measured photoelectron bands up to 20 eV, of 50 small closed-shell molecules with no metal (matched in order), G₀W₀ is off by a mean of 0.24 eV (1.6%) and at most 1.0 eV, which passes the limit of 3% that was set beforehand. On 58 measured first bands of closed shells, many with heavy atoms, G₀W₀ is off by a mean of 0.15 eV (1.3%) and at most 0.5 eV, which passes the limit of 3% that was set beforehand. Radicals' aren't checked.", "On 16 measured polarisabilities (of hydrides, halides, three metallocenes and OsO4), ωB97M-V is off by a mean of 0.31 Å³ (3.6%), which passes the limit of 6% that was set beforehand, as do its trends. It had no case like this one, so this counts as unchecked."], "vertical_ionisation_energy_eV": {"ωB97M-V": 8.47, "PBE0-D3(BJ)": 8.48, "r²SCAN-D4": 8.58, "B2GP-PLYP-D3(BJ)": 8.43, "CCSD(T)": 8.41}, "Hartree–Fock_orbitals_[binding_eV,kinetic_eV,electrons]": [[8.9, 20.5, 1, "moved to the ionisation energy"], [11.2, 18.4, 2], [11.4, 18.2, 2], [11.8, 20.5, 1], [12.8, 20.5, 1], [15.1, 18.0, 1], [16.4, 17.9, 1], [27.5, 20.3, 2], [32.9, 351.0, 10], [124.1, 166.8, 6], [180.1, 88.6, 2]], "BEB_cross_section_Å²": {"10 eV": 0.198, "12 eV": 0.64, "15 eV": 1.99, "20 eV": 3.98, "30 eV": 6.2, "50 eV": 7.63, "70 eV": 7.71, "100 eV": 7.24, "200 eV": 5.56, "500 eV": 3.31, "1000 eV": 2.06}, "its_peak": {"eV": 62, "Å²": 7.75}, "BEB_rate_coefficient_for_Maxwellian_electrons_m³_per_s": {"kT = 2 eV": {"value": 3.7e-16, "with_the_methods'_highest_and_lowest_ionisation_energies": [3.6e-16, 3.8e-16]}, "kT = 3 eV": {"value": 2.6e-15, "with_the_methods'_highest_and_lowest_ionisation_energies": [2.5e-15, 2.6e-15]}, "kT = 5 eV": {"value": 1.5e-14, "with_the_methods'_highest_and_lowest_ionisation_energies": [1.4e-14, 1.5e-14]}, "kT = 10 eV": {"value": 6.6e-14, "with_the_methods'_highest_and_lowest_ionisation_energies": [6.5e-14, 6.6e-14]}}, "on_G₀W₀'s_levels": {"G₀W₀_levels_[binding_eV,kinetic_eV,electrons,make-up]": [[8.5, 22.3, 1, "37% Ga 4p, 26% Ga 4s"], [10.8, 19.0, 2, "92% Br 4p"], [10.9, 19.0, 2, "91% Br 4p"], [11.5, 22.2, 1, "54% Br 4p, 21% H 1s"], [12.2, 22.2, 1, "53% Br 4p, 24% H 1s"], [14.6, 19.5, 1, "46% Ga 4s, 24% Br 4p"], [15.3, 19.7, 1, "50% Ga 4s, 24% H 1s"], [23.8, 64.0, 2, "76% Br 4s"], [27.2, 312.5, 2, "88% Ga 3d"], [27.2, 351.9, 8, "99% Ga 3d"], [106.1, 165.7, 6, "100% Ga 3p", "DFT's"], [156.9, 87.9, 2, "100% Ga 3s", "DFT's"]], "BEB_cross_section_Å²": {"10 eV": 0.182, "12 eV": 0.772, "15 eV": 2.22, "20 eV": 4.31, "30 eV": 6.62, "50 eV": 8.11, "70 eV": 8.18, "100 eV": 7.69, "200 eV": 5.97, "500 eV": 3.6, "1000 eV": 2.25}, "its_peak": {"eV": 61, "Å²": 8.22}, "BEB_rate_coefficient_for_Maxwellian_electrons_m³_per_s": {"kT = 2 eV": 4.1e-16, "kT = 3 eV": 2.9e-15, "kT = 5 eV": 1.6e-14, "kT = 10 eV": 7.1e-14}, "agreement": "Its first level, at 8.51 eV, is within 1% of ωB97M-V's vertical ionisation energy without its spin–orbit shift. Its peak is 6% above that on Hartree–Fock's levels, and its rate at kT = 3 eV is 10% above theirs."}, "in_ωB97M-V": {"dipole_moment_D": 1.99, "mean_polarisability_Å³": 8.6}, "atoms_in_ωB97X-D3(BJ)_Å": "Ga 0.000 0.000 0.000; H -0.358 0.865 1.292; Br 2.243 -0.286 -0.439", "run_times": ["ωB97X-D3(BJ) relaxations of a neutral species, with its vibrations, and its single points in four functionals and with spin–orbit coupling, and its ions at that structure, its Hartree–Fock orbitals and its dipole in small fields, in PySCF (3 atoms): 105 s on 4 vCPUs (Intel Xeon).", "ωB97X-D3(BJ) single points of a neutral and its cation, with the neutral's Hartree–Fock orbitals and G0W0 levels, in PySCF (3 atoms): 38 s on 4 vCPUs (AMD EPYC)."]}